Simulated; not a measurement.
{"material": "amorphous Hf₀.₈Y₀.₂O₁.₃₈N₀.₃₅ on GaN", "family": "amorphous insulators on GaN and silicon carbide", "design": {"channel": "GaN", "host": "Hf", "guest": "Y", "share": 0.2, "nitrogen": 0.2}, "what": "band alignment of amorphous Hf₀.₈Y₀.₂O₁.₃₈N₀.₃₅ on GaN(0001)", "method": "The line-up is the mean of 10 stacks in r²SCAN, and the insulator's edges are the median of 6 vibrating cells in dielectric-dependent PBE0. All were quenched with the learned potential PET-MAD. The channel's edges are HSE06's, with spin–orbit coupling. The code is our DFT code, but for the channel's lattice and spin–orbit shift and the permittivity, which are VASP's. The interfaces are abrupt, with no interlayer. A stack has a gap if r²SCAN gives it over 0.3 eV at its one k-point. The others are averaged in, and the barriers are unsound if they are the majority. The optical permittivity is from r²SCAN in VASP.", "check_against_measurements": {"summary": "Barriers for holes were compared with 18 photoemission values from three groups, mostly of simple oxides on GaN. A change of insulator within one group's values was 0.63 eV off, against 1.03 eV for predicting no change, but among the metal oxides alone it was hardly better than predicting no change. Barriers for electrons failed the same check (1.6 eV off, no better than no change), and oxynitrides, the interface's own dipole and the other properties are unchecked.", "properties": {"barrier for holes": {"bar": "missed, with an error in a change of 0.63 eV, where 0.5 was allowed and predicting no change gives 1.03", "least_change_taken_as_resolved": "0.65 eV"}}, "failed": {"barrier for electrons": "an error in a change of 1.63 eV, against a bar of 0.50 and 1.60 for predicting no change"}}, "known_limit": "Against 12 measured cases on GaN and SiC, ten of this method's conduction edges were within about 0.8 eV, as often high as low. MgO's was about 3 eV too low, and that of an oxide of Al and Ti 1.5 eV too high. So a change in the barrier for electrons between insulators was no better than predicting none.", "caveats": ["By our own rule, a cell is partly crystallised if its cations' strongest Bragg peak is over half a perfect crystal's. Glassy ones have 0.15 to 0.4 of it, and some lie between.", "The hybrid's gaps of these glasses can miss those of real films by about 2 eV either way. Silica's is 9.9 eV against a measured 8.9 (Afanas'ev and Stesmans, 2000), and MgO's barriers on GaN are 2.3 eV for holes and 0.1 for electrons, against a measured 1.2 and 2.8 (Supardan and colleagues, 2019)."], "against_photoemission": "This very pair wasn't compared. In the check's HfO₂ on GaN, the barrier for holes is 0.31 eV above the median of 2 series of measurements (whose values span 1.3 eV). Nitrogen moves the valence edge, and this design may miss by another amount.", "percent_of_stacks_with_a_gap": 100.0, "channel_gap_ev": 3.154, "values": {"electron_barrier_ev": 1.433, "hole_barrier_ev": 0.176, "insulator_gap_ev": 4.763, "density_g_cm3": 8.505, "optical_permittivity": 4.667}, "standard_errors_of_sampling": {"electron_barrier_ev": 0.123, "hole_barrier_ev": 0.078, "insulator_gap_ev": 0.092, "density_g_cm3": 0.082, "optical_permittivity": 0.05}, "partly_crystallised_but_counted_with_the_rest": {"stacks": "1 of 10", "cells_of_the_glass": "0 of 6"}, "definitions": "The barrier for holes is the channel's valence edge less the insulator's, and that for electrons is the insulator's conduction edge less the channel's. By our own rule, the glass's valence edge passes over one filled level for every 20 anions, which in oxides usually puts it 0.2 to 0.7 eV under the highest, and with nitrogen can put it further. Its conduction edge passes over up to as many empty levels that are spread over fewer than ten atoms.", "run_times": ["r²SCAN and HSE06 on the channel's crystal in our DFT code (4 atoms): 11 s on 16 vCPUs (Intel Xeon).", "melt, quench and vibrations of the glass with PET-MAD, 6 runs (101 atoms): 1,137 to 1,659 s each on 4 vCPUs (AMD EPYC, Intel Xeon).", "r²SCAN relaxation of the glass in our DFT code, 6 runs (101 atoms): 248 to 1,466 s each on 16 vCPUs (Intel Xeon).", "levels of the glass in our DFT code, once with HSE06 and twice with dielectric-dependent PBE0, 6 runs (101 atoms): 626 to 1,851 s each on 16 vCPUs (Intel Xeon).", "melt and quench of the insulator on the channel with PET-MAD, 10 runs (285 atoms): 1,179 to 1,441 s each on 16 vCPUs (AMD EPYC, Intel Xeon).", "r²SCAN relaxation of the stack in our DFT code, 10 runs (375 atoms): 516 to 1,378 s each on 16 vCPUs (Intel Xeon)."]}